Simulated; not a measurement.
{"formula": "Mo5Ge3C", "space_group": "P6_3/mcm", "property": "electric field gradients and quadrupole couplings", "method": {"name": "r²SCAN", "program": "dft", "known_error": "In our tests on 74 crystals, 83 quadrupole couplings of various elements lay typically 10% from the measured ones, and within 25% four times in five, though small ones can be far off."}, "notes": ["The gradients are for atoms at rest. Vzz is the tensor's principal value of largest size. A coupling is the size of eQVzz/h, for the isotope's tabulated quadrupole moment Q (Stone, IAEA, INDC(NDS)-0833, 2021). A site's number counts its element's sites in the structure's order."], "caution": "Some of these results are doubtful; see the notes after them.", "values": {"sites": {"Mo1": {"Vzz_1e21_V_per_m2": -3.87, "asymmetry": 0.0, "isotope": "95Mo", "quadrupole_coupling_size_MHz": 2.06, "highest_NQR_line_MHz": 0.618}, "Mo2": {"Vzz_1e21_V_per_m2": 8.08, "asymmetry": 0.24, "isotope": "95Mo", "quadrupole_coupling_size_MHz": 4.3, "highest_NQR_line_MHz": 1.28}, "Ge": {"Vzz_1e21_V_per_m2": 11.2, "asymmetry": 0.74, "Vzz_axis": "along c", "isotope": "73Ge", "quadrupole_coupling_size_MHz": 53.1, "highest_NQR_line_MHz": 8.44}, "C": {"Vzz_1e21_V_per_m2": -0.12, "asymmetry": 0.0}}}, "structure": {"cell": {"a": 7.413, "c": 5.303}, "sites": [["Mo", "4d", "1/3", "2/3", 0], ["Mo", "6g", 0.2267, 0, 0.25], ["Ge", "6g", 0.5965, 0, 0.25], ["C", "2b", 0, 0, 0]], "relaxed_in": "r²SCAN", "starting_structure": "a calculated one from the Materials Project"}, "ground_state": {"method": "r²SCAN", "program": "dft", "energy_above_hull_meV_per_atom": 78, "magnetic_order": "none"}, "notes_on_the_results": {"notes": ["By Löwdin's projections, Ge's p orbital along the axis of Vzz holds 0.88 electrons, and the two across it 1.01 each on average. These counts move charge from anions to cations, so they compare only between sites with like neighbours, and to about 0.03 electron. In our tests an imbalance of under 0.2 electron followed the gradient poorly.", "At Mo1, Mo2 and C, a coarser mesh of k-points may change the gradient by up to a quarter, or by 0.04 × 10²¹ V/m² where it is small."]}, "run_times": {"this_property": ["r²SCAN single point with electric field gradients, 2 runs (18 atoms): 7 s (490 k-points) and 11 s (972 k-points) on 16 vCPUs (AMD EPYC).", "r²SCAN single point (18 atoms, 490 k-points): 13 s on 16 vCPUs (AMD EPYC).", "Together these used 8.3 vCPU-minutes."]}}